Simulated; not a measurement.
{"material": "amorphous Si₇₁P₁₈Li₁₁ oxide", "nominal_atomic_percent": {"Li": 3.76, "O": 65.81, "P": 6.15, "Si": 24.27}, "how_its_cells_were_made": "The learned potential PET-MAD-S 1.6 cooled 6 melts of about 100 atoms (starting temperature 4200 to 4500 K) at 120 K/ps, with its pressure corrected to DFT's, to 45% of their starting temperature, and then to 300 K in a few ps. VASP, in r²SCAN+rVV10 without spin, then relaxed each glass's atoms and volume at 0 K. Springs kept the hot anions from pairing. So fast a quench leaves more disorder than a real glass has, and the composition may really crystallise or unmix.", "cells": 6, "density": {"method": "The volume that VASP's r²SCAN+rVV10 gave after the learned potential's quench.", "known_error": "It was 4% from the measured density (root mean square) in 45 oxide glasses and dense films.", "g_per_cm3": 2.25}, "thermal_conductivity": {"method": "Calculated by the harmonic theory of Allen and Feldman, in r²SCAN+rVV10 without spin, by our plane-wave PAW DFT code. That relaxed each cell's atoms again at its volume, to 0.003 eV/Å, and found its force constants by perturbation theory, at 500 eV and Γ. They were interpolated to 4×4×4 wavevectors, with the long-ranged forces of the Born charges. A mode's diffusivity sums its couplings to the others by the heat flux, and we gave that sum's delta function a Gaussian's standard deviation of 1.5 meV, which is four spacings of the lower half of the modes. The modes have Bose–Einstein statistics, and the structure is frozen at every temperature. Anharmonicity, the long free paths of sound waves, any electrons' heat and a film's interfaces are left out.", "known_error": "It usually reads low, and it failed its check on films. For about 55 bulk oxide glasses at room temperature, it gave a median 0.8 of the measured value, and 0.65 to 1.1 for eight in ten. About a quarter of those were measured as diffusivities, which we multiplied by our own heat capacities. For 19 oxide and nitride films the median was 0.8 too, but that range was 0.5 to 1.6, and it predicted the changes between one laboratory's films no better than assuming none. In–Zn and In–Ga–Zn oxides read 0.45 to 0.75, and no oxide of Hf or Zr could be checked. Other temperatures are nearly unchecked, and the cold values can be much lower still, as Si₃N₄'s was at 100 K.", "numerical_tests": "In tests on three to fourteen oxide cells each, other k-points, a higher cutoff or HSE06 moved the value at 300 K by under 2%. Twice the atoms moved Al₂O₃'s by 2%, and SiO₂'s by −1 ± 8%. VASP's force constants, with our own sum, agreed within 3% in two cells.", "at_300_k_w_per_m_k": 0.822, "its_standard_error_over_the_cells": 0.03, "by_cell_at_300_k_w_per_m_k": {"1": 0.735, "2": 0.809, "3": 0.938, "4": 0.734, "5": 0.894, "6": 0.823}, "thermal_diffusivity_at_300_k_mm2_per_s": 0.479, "by_temperature_w_per_m_k": {"100 K": 0.411, "150 K": 0.567, "200 K": 0.679, "250 K": 0.76, "300 K": 0.822, "400 K": 0.909, "500 K": 0.963, "600 K": 1.0}}, "minimum_thermal_conductivity": {"method": "Cahill and Pohl's formula, for comparison, with the speeds of sound from Voigt's averages of VASP's r²SCAN+rVV10 elastic constants. For those a learned potential proposed how the ions follow a strain.", "known_error": "For about 75 oxides and nitrides, the value at 300 K was a median 1.0 times the measured one, and 0.7 to 1.6 for eight in ten. Such cells' Young's moduli average about a fifth under the measured ones, so the speeds are probably a tenth low.", "longitudinal_and_transverse_speeds_km_per_s": [5.4, 3.3], "at_300_k_w_per_m_k": 1.0, "at_high_temperature_w_per_m_k": 1.1}, "thermodynamics": {"method": "Our harmonic sums over the same r²SCAN+rVV10 modes of our DFT code, at constant volume.", "known_error": "They weren't checked against measurements. They leave out anharmonicity, expansion, the glass transition and the configurational entropy.", "heat_capacity_j_per_g_k": {"100 K": 0.276, "150 K": 0.431, "200 K": 0.561, "250 K": 0.671, "300 K": 0.763, "400 K": 0.904, "500 K": 1.0, "600 K": 1.07}, "vibrational_entropy_at_300_k_j_per_k_and_mole_of_atoms": 14.4, "zero_point_energy_mev_per_atom": 104.0}, "vibrations": {"method": "Our sums over the same harmonic r²SCAN+rVV10 modes and Allen–Feldman diffusivities of our DFT code, with the cells pooled. A participation ratio is 1 where all atoms share a mode's energy equally.", "known_error": "They weren't checked against measurements. In four cells of various glasses, VASP's wavenumbers agreed within about 5 cm⁻¹ (root mean square). So small a cell describes the lowest band poorly, and overstates a localised mode's participation ratio.", "columns": ["per cent of the modes", "their mean diffusivity in mm²/s", "per cent of the conductivity at 300 K", "their mean participation ratio at Γ", "per cent of the infrared intensity at Γ, by the Born charges of every cell"], "by_wavenumber_per_cm": {"0 to 100": [6.7, 0.851, 19.7, 0.48, 0.1], "100 to 200": [11.4, 0.686, 26.3, 0.47, 0.5], "200 to 300": [11.6, 0.521, 18.9, 0.44, 1.2], "300 to 400": [12.8, 0.415, 14.8, 0.46, 3.7], "400 to 500": [12.0, 0.316, 9.2, 0.45, 12.1], "500 to 600": [6.3, 0.257, 3.3, 0.37, 3.4], "600 to 700": [5.0, 0.329, 2.7, 0.33, 2.7], "700 to 800": [6.1, 0.279, 2.2, 0.31, 4.0], "800 to 900": [6.2, 0.153, 1.0, 0.22, 5.3], "900 to 1000": [2.7, 0.062, 0.1, 0.09, 11.3], "1000 to 1100": [7.5, 0.17, 0.7, 0.2, 36.2], "1100 to 1200": [7.3, 0.246, 0.8, 0.22, 13.2], "1200 to 1300": [3.2, 0.176, 0.2, 0.11, 4.5], "1300 to 1400": [1.0, 0.085, 0.0, 0.06, 1.8]}}, "dielectric_response": {"method": "Perturbation theory in r²SCAN+rVV10 by our DFT code, on a shifted 2×2×2 mesh, with the ions' part from the harmonic modes at Γ. One soft mode can dominate that part in a cell, so these are medians over every cell.", "known_error": "These weren't themselves checked against measurements. In 356 oxide cells both constants were a median 2% above those of a method in VASP, whose static constant erred by about 25% against measured oxides. That one was 1.6 to 1.8 times too high for five of nine films with much La or Zr, and only 0.4 to 0.6 of the four highest measured constants, those of Nb₂O₅, SrTa₂O₆, LaLuO₃ and a bismuth borate.", "electronic_dielectric_constant": 2.17, "static_dielectric_constant": 4.3, "mean_born_charges_e": {"Li": 1.07, "O": -1.57, "P": 3.38, "Si": 3.22}}, "run_times": ["r²SCAN+rVV10 relaxation, perturbation theory with a field and Allen–Feldman sums in our DFT code, 6 runs (99 to 102 atoms): 363 to 478 s each on 16 vCPUs (AMD EPYC)."]}